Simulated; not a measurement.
{"formula": "Cs4Au2BiAs", "space_group": "Amm2", "property": "effective masses", "method": {"name": "r²SCAN+rVV10 without spin–orbit coupling or phonons, as the bare bands' conductivity masses, averaged over each edge's carriers at 300 K", "program": "The DFT code and BoltzTraP2 26.3.1", "known_error": "In our tests against HSE06 with spin–orbit coupling, r²SCAN's mean masses were 8% off for the electrons of 12 semiconductors and 13% off for the holes of nine, which were mostly too light."}, "notes": ["A carrier's mass is the harmonic mean over directions.", "The distance to the next band is the least at one k-point, among the states within 0.1 eV of the edge.", "Spin–orbit coupling on its heavy atoms can change the masses markedly.", "Coordinates of k are in the reciprocal axes of the conventional cell.", "The remaining notes are on the crystal's structure and ground state.", "With spin–orbit coupling a gap in r²SCAN+rVV10 is usually too narrow, so it needn't be nearer the real one than the gap without."], "caution": "The crystal's structure or ground state is in some doubt; see the notes after the results.", "structure": {"cell": {"a": 6.951, "b": 11.383, "c": 7.865}, "sites": [["Cs", "4d", 0, 0.1635, 0], ["Cs", "4e", 0.5, 0.1736, 0.3402], ["Au", "4c", 0.2765, 0, 0.6923], ["Bi", "2a", 0, 0, 0.4429], ["As", "2b", 0.5, 0, 0.9397]], "relaxed_in": "r²SCAN+rVV10", "starting_structure": "a calculated one from the Open Quantum Materials Database"}, "values": {"electron_mass_mₑ": 0.48, "electron_masses_by_direction_mₑ": {"along c": 0.38, "along b": 0.54, "along a": 0.55}, "electron_density_of_states_mass_mₑ": 0.76, "effective_density_of_conduction_states_at_300_K_per_cm3": 1.7e+19, "conduction_bottom_at": "zone-boundary point k = (0, 0.5, 0.5)", "distance_to_the_next_conduction_band_eV": 0.71, "hole_mass_mₑ": 1.6, "hole_masses_by_direction_mₑ": {"along b": 0.85, "along a": 2.3, "along c": 3.3}, "hole_density_of_states_mass_mₑ": 1.6, "effective_density_of_valence_states_at_300_K_per_cm3": 5.1e+19, "valence_top_at": "Γ", "distance_to_the_next_valence_band_eV": 0.63}, "ground_state": {"method": "r²SCAN+rVV10", "program": "dft", "energy_above_hull_meV_per_atom": 3, "magnetic_order": "none"}, "notes_on_the_results": {"notes": ["The remaining notes are on the crystal's structure and ground state.", "Spin–orbit coupling narrows the gap in r²SCAN+rVV10 little, if at all. In our tests on such compounds of Pb, Bi or Po, that gap was typically 20 to 30% narrower than HSE06's, which may itself be too wide."]}, "run_times": {"this_property": ["r²SCAN+rVV10 single point with band energies (8 atoms, 36 k-points, bands at 39 k-points): 27 s on 4 vCPUs (Intel Xeon).", "r²SCAN+rVV10 single point with band energies, 5 runs (8 atoms, 36 k-points): from 11 s (bands at 73 k-points) to 52 s (bands at 320 k-points) on 16 vCPUs, summing to 2.0 min.", "BoltzTraP2, band interpolation and Boltzmann transport (8 atoms, 7 bands, 572 irreducible k-points): 13 s on 4 vCPUs (AMD EPYC).", "Together these used 35 vCPU-minutes."]}}